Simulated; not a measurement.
{"formula": "Cu2ZnSiSe2S2", "space_group": "Fmm2", "property": "lattice thermal conductivity", "of": {"temperature_K": 600}, "method": {"name": "the phonons' Boltzmann equation with three-phonon, four-phonon and isotope scattering, and wave-like tunnelling between branches, on forces from r²SCAN", "program": "The DFT code, phono3py 4.13 and FourPhonon 1.3, with our own scripts for the force constants", "known_error": "In our test of r²SCAN near 300 K on 7 crystals with such strongly damped phonons, it was typically a factor of 1.4 from the measured value, and mostly too low."}, "notes": ["Se and S are ordered here on sites with like surroundings, over which a real sample may mix them at random. The conductivity is the ordered model's. Scattering by disorder is left out, so the disordered alloy's may be several times lower, above all where it mixes unlike masses.", "The conductivity is a mean over directions, for the perfect lattice as it is at 0 K, whether or not that survives to this temperature.", "The force constants were fitted to the forces in 178 randomly displaced supercells, with Born charges found by perturbation theory with r²SCAN.", "The strongest bonds set the cubic forces' share, which says little of a loosely held atom.", "The carriers' medians are weighted by the heat that each mode carries, and that of the free path needn't be the product of the other two. These medians follow whichever modes still carry the heat, so more scattering can raise them.", "Branches are counted from the lowest at each wavevector.", "The phonons' mesh has 1,260 wavevectors, and a listed mode's share of the heat is that of all its equivalent wavevectors together. The modes nearest Γ also stand for the longer waves that the mesh misses, so their shares, and those of the lowest frequencies, depend on the mesh. The four-phonon rates are sampled at random, so the lifetime and share of a mode that is scattered mostly that way can be far off.", "Tunnelling between branches is in the conductivity, and is left out of the shares of the heat and of the medians.", "The grains' walls are taken to scatter every phonon. The values by axis within one grain have the bulk crystal's tunnelling.", "Wavevectors q are in the reciprocal axes of the conventional cell.", "The remaining notes are on the crystal's structure and ground state.", "r²SCAN puts Cu's and Ag's filled d levels too high, so such a compound's gap is typically 0.6 to 1.1 eV too narrow, and can close."], "caution": "Some of these results are doubtful; see the notes after them.", "values": {"conductivity_W_per_m_K": 2.6, "conductivity_by_axis_W_per_m_K": {"a": 2.6, "b": 2.9, "c": 2.5}, "isotopically_pure_conductivity_W_per_m_K": 2.6, "conductivity_in_100_nm_grains_W_per_m_K": 1.6, "conductivity_by_axis_within_one_100_nm_grain_W_per_m_K": {"a": 1.6, "b": 1.7, "c": 1.4}, "frequency_below_which_heat_is_carried_in_100_nm_grains_cm-1": {"50%": 47, "90%": 87}, "percent_of_heat_by_the_lowest_three_branches_in_100_nm_grains": 86, "lattice_thermal_diffusivity_mm2_per_s": 1.3, "isochoric_heat_capacity_MJ_per_m3_K": 2.07, "heat_carriers": {"median_free_path_nm": 55, "median_speed_km_per_s": 2.5, "median_lifetime_ps": 18, "percent_of_heat_capacity_that_carries_half_the_heat": 0.28}, "frequency_below_which_heat_is_carried_cm-1": {"50%": 36, "90%": 65}, "percent_of_heat_by_frequency_cm-1": {"0 to 20": 13, "20 to 30": 24, "30 to 40": 19, "40 to 50": 17, "50 to 60": 13, "60 to 70": 5, "70 to 80": 2, "80 to 90": 1, "90 to 100": 1, "over 100": 4}, "percent_of_heat_by_branch": {"1": 34, "2": 35, "3": 22, "4": 1, "5": 1, "6": 2, "7 to 24": 4}, "modes_that_carry_the_most_heat": [{"branch": 1, "at": "q = (1/9, 0, 0)", "equivalent_wavevectors": 2, "frequency_cm-1": 10, "speed_km_per_s": 2.1, "lifetime_ps": 330, "percent_of_heat": 3.5}, {"branch": 2, "at": "q = (0, 1/7, 1/5)", "equivalent_wavevectors": 4, "frequency_cm-1": 22, "speed_km_per_s": 2.4, "lifetime_ps": 100, "percent_of_heat": 3.2}, {"branch": 2, "at": "q = (0, 0, 1/5)", "equivalent_wavevectors": 2, "frequency_cm-1": 18, "speed_km_per_s": 2.9, "lifetime_ps": 110, "percent_of_heat": 3.1}, {"branch": 3, "at": "q = (1/9, 1/7, 0)", "equivalent_wavevectors": 4, "frequency_cm-1": 38, "speed_km_per_s": 4.7, "lifetime_ps": 26, "percent_of_heat": 3.1}, {"branch": 3, "at": "q = (0, 1/7, 0)", "equivalent_wavevectors": 2, "frequency_cm-1": 33, "speed_km_per_s": 5.2, "lifetime_ps": 32, "percent_of_heat": 3.0}, {"branch": 2, "at": "q = (1/9, 0, 1/5)", "equivalent_wavevectors": 4, "frequency_cm-1": 21, "speed_km_per_s": 2.6, "lifetime_ps": 80, "percent_of_heat": 3.0}, {"branch": 1, "at": "q = (1/9, 1/7, 1/5)", "equivalent_wavevectors": 8, "frequency_cm-1": 22, "speed_km_per_s": 2.3, "lifetime_ps": 57, "percent_of_heat": 2.9}, {"branch": 3, "at": "q = (0, 1/7, 1/5)", "equivalent_wavevectors": 4, "frequency_cm-1": 47, "speed_km_per_s": 5.1, "lifetime_ps": 19, "percent_of_heat": 2.8}], "heat_capacity_weighted_anharmonic_linewidth_percent_of_frequency": 5.5, "cubic_forces_at_classical_thermal_displacements_percent_of_harmonic": 28, "four_phonon_percent_of_heat_carrying_phonons_scattering": 25, "tunnelling_percent_of_conductivity": 7}, "structure": {"cell": {"a": 7.535, "b": 7.652, "c": 10.792}, "sites": [["Cu", "8b", 0.25, 0.25, 0], ["Zn", "4a", 0, 0, 0.2303], ["Si", "4a", 0, 0, 0.7315], ["Se", "8c", 0, 0.2376, 0.8604], ["S", "8d", 0.232, 0, 0.6124]], "relaxed_in": "r²SCAN", "starting_structure": "a calculated one from the Open Quantum Materials Database"}, "ground_state": {"method": "r²SCAN", "program": "dft", "energy_above_hull_meV_per_atom": 14, "magnetic_order": "none"}, "notes_on_the_results": {"notes": ["The conductivity would be 35% higher without four-phonon scattering, and unchanged in the relaxation-time approximation.", "Our own correction for the longest sound waves, which phono3py's mesh samples poorly, gives 17% of the conductivity.", "Tunnelling isn't calculated again for the mean values without four-phonon scattering, with one isotope of each element and in grains, but is held at 0.17 W/(m K).", "By the fitted force constants, the lowest optical mode at Γ is 72 cm⁻¹, with 46% of its kinetic energy on Cu, 24% on Zn and 23% on Se; and the lowest mode of the waves that double the cell, at the zone-boundary point q = (1, 0, 0), is 51 cm⁻¹, moving the atoms mostly along a, with 57% of its kinetic energy on Cu and 42% on Se.", "At 600 K its phonons are strongly damped. Heat then also shifts their frequencies, which is left out, and can change the value by a third or more.", "A separate calculation of its harmonic spectrum, by frozen waves, found no imaginary mode at its own wavevectors."]}, "run_times": {"this_property": ["Drawing of randomly displaced supercells: 1 s on 4 vCPUs (AMD EPYC).", "r²SCAN single point, 78 runs: from 9 s (40 atoms, 9 k-points) to 37 s (32 atoms, 18 k-points) on 16 vCPUs, summing to 20 min.", "r²SCAN single point, 104 runs: from 15 s (24 atoms, 9 k-points) to 46 s (32 atoms, 12 k-points) on 4 vCPUs (AMD EPYC), summing to 56 min.", "r²SCAN DFPT permittivity and Born charges with their ground state (8 atoms, 128 k-points, 432-point k-mesh for the density and further k-points of its own for the field's response): 59 s on 16 vCPUs (AMD EPYC).", "phono3py and FourPhonon, phonon Boltzmann transport with three-phonon scattering and randomly sampled four-phonon processes, after a fit of force constants to given forces (8 atoms, 1,260 three-phonon q-points): 3.4 min on 16 vCPUs (AMD EPYC).", "Together these used 10 vCPU-hours."]}}